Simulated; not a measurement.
{"formula": "Tl2BaPaF8", "space_group": "I-4m2", "property": "orbital make-up of the electronic states", "method": {"name": "r²SCAN, with Löwdin's projections of the states", "program": "our DFT code", "known_error": "In our tests on 61 crystals, our DFT code and VASP agreed within 0.05 eV on a centre and 1 point on a share nine times in ten, but another choice of orbitals often changes a share by 10 to 60% of itself, and typically moves a centre by 0.1 eV, or by 0.3 for an early metal's d and 0.7 for a metal's p."}, "notes": ["Our DFT code projects the states on free atoms' orbitals, made orthogonal by Löwdin's method, and our own script averages over energy, so counts and shares are approximate.", "The remaining notes are on the crystal's structure and ground state.", "Few compounds of Pa have been made, so a missing competing phase is likelier than usual.", "A partly filled 5f shell has several states in r²SCAN, and a calculation can end in one that is up to 0.1 eV per atom above the lowest, with another gap and another ranking of the magnetic orders.", "r²SCAN puts the filled 5f levels of protactinium too high and the empty ones too low, so the real gap may be much wider than r²SCAN's, as it was by 1.5 to 2 eV in our tests of three dioxides.", "With spin–orbit coupling a gap in r²SCAN is usually too narrow, so it needn't be nearer the real one than the gap without.", "r²SCAN can choose the wrong magnetic order, or give one to a crystal that really has none."], "caution": "The crystal's structure or ground state is in some doubt; see the notes after the results.", "structure": {"cell": {"a": 6.231, "c": 11.817}, "sites": [["Tl", "2a", 0, 0, 0], ["Tl", "2c", 0, 0.5, 0.25], ["Ba", "2b", 0, 0, 0.5], ["Pa", "2d", 0, 0.5, 0.75], ["F", "16j", 0.2077, 0.2774, 0.6362]], "relaxed_in": "r²SCAN", "starting_structure": "a calculated one from the Alexandria database"}, "values": {"filled_shells": null, "shares_of_the_band_edges_percent": null}, "ground_state": {"method": "r²SCAN", "program": "our DFT code", "energy_above_hull_meV_per_atom": 42, "magnetic_order": "ferromagnetic", "kind_of_order_is_decided_in_this_method": false}, "notes_on_the_results": {"notes": ["A run for this analysis departs from the ground state's: the bands overlap by at least 0.03 eV where they had a gap of 0.86, though this report still divides filled states from empty ones at the valence-band top. So one of the two isn't converged, or they are in different states. For that reason its figures, which follow, don't count as the crystal's values. Filled states per atom, of the shells that this analysis covers, with their centre, and in brackets their mean energies around the 10% and the 90% mark: Tl 6s, 1.9 electrons at −5.74 eV (−8.42 to −4.10); Tl 6p, 0.4 electrons at −7.07 eV (−7.98 to −5.93); Ba 5p, 5.9 electrons at −14.08 eV (−14.12 to −12.93); Pa 6d, 1.1 electrons at −7.76 eV (−8.30 to −7.16); Pa 5f, 1.9 electrons at −2.04 eV (−7.20 to 0.00); F 2p, 5.5 electrons at −6.74 eV (−7.90 to −5.82). Energies are from the valence-band top, and states are counted down to −12 eV, or −17 for Tl 6s and Ba 5p. A shell may have gaps between its marks, and a little weight in a distant band can pull either one far out. The d shell of Pa is wide enough to take in part of its neighbours' states, so its count can be too high. In reality the 5f states of Pa are much changed by spin–orbit coupling and by correlation, which are left out, so their figures are only a rough guide.", "A run for this analysis departs from the ground state's: the bands overlap by at least 0.03 eV where they had a gap of 0.86, though this report still divides filled states from empty ones at the valence-band top. So one of the two isn't converged, or they are in different states. For that reason its figures, which follow, don't count as the crystal's values. States within 0.3 eV of the valence-band top: 94% Pa 5f, 4% F 2p and 1% Tl 6p. The highest filled state itself is 94% Pa 5f and 4% F 2p. States within 0.3 eV of the conduction-band bottom: 94% Pa 5f, 4% F 2p and 1% Tl 6p. The lowest empty state itself is 94% Pa 5f, 3% F 2p and 2% Tl 6p. The analysis covers only Tl 6s, Tl 6p, Ba 5d, Pa 6d, Pa 5f and F 2p, so any other shell, such as the s of Ba and Pa, counts among the other orbitals, however large its part. The other spin's edge lies 3.58 eV below the top and 0.47 eV above the bottom. The top and the bottom have the same spin. In reality the 5f states of Pa are much changed by spin–orbit coupling and by correlation, which are left out, so their figures are only a rough guide.", "The remaining notes are on the crystal's structure and ground state.", "The ground state's moments on protactinium are the spins alone, without the orbital moments that spin–orbit coupling brings. The real moments on protactinium, and their order, may be quite different, or they may vanish.", "The magnetic order is undecided, since the lowest states are too close to rank with confidence."]}, "run_times": {"this_property": ["Our DFT code, r²SCAN single point with density of states, 4 runs (12 atoms, 10×10×10 k-mesh for the density of states, spin-polarised): from 90 s (6×6×6 k-mesh) to 2.4 min (8×8×8 k-mesh) on 16 vCPUs (Intel Xeon), summing to 7.0 min.", "Of these, the runs added for the analysis of the shells (methods run: r²SCAN) used 62 vCPU-minutes.", "Of these, the runs added for the analysis of the band edges (methods run: r²SCAN) used 50 vCPU-minutes.", "A calculation may also rest on runs that weren't added for it."]}}